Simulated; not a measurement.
{"series": "one dangling bond's passivants (at H109, a dangling bond on Si, backed by two Si and one Ge (a model of the Pb1 centre)) in a stack of SiO₂ on strained Si₀.₅Ge₀.₅(001), by the passivant", "what_changes": "the passivant", "about": "These values are gathered from the members' own records, and the series may have further members that aren't given here. A pair of members is compared in the methods that have both. The methods disagree on it if two put it in opposite orders, each by more than any stated margin, and it's otherwise too close to tell if one is within that margin. Signs are counted likewise. A percentage is null where the mean size is within the margin. Agreement between methods doesn't show that they're right.", "quantities": [{"quantity": "the binding energy against the free atoms or radicals, in eV, with the Fermi level at mid-gap in Si₀.₅Ge₀.₅", "methods_and_checks": ["Plane-wave PAW DFT, with waves that fade out about a cutoff of 510 eV and end at 561, the one k-point (¼, ¼, ¼) and 0.01 eV of Gaussian smearing. The meta-GGA r²SCAN and the screened hybrid HSE06 each relaxed all the atoms, at a fixed lattice. The learned potential PET-MAD proposed the forms. Each defect is in its lowest held charge, and a group such as OH is whole unless a note says otherwise. A layer's band edges are calculated apart, in the same functional on a k-mesh, and lined up by the potential at its inner atoms. They are the bulk material's, and lack a thin layer's confinement, though a monolayer's are those of the lone sheet. A crystal's have r²SCAN's shift from spin–orbit coupling, which nothing else has, and a glass's lie in the tails of its bands. Against 10 measured activation energies of H₂'s reaction with dangling bonds and of the H's loss, with zero-point terms, HSE06 was 0.35 eV off on average (16% of their size). That missed our marks, but beat predicting no change between like cases. The others' mean misses were: HISS 0.36 eV (17%), r²SCAN 0.39 eV (18%). At the Si and Ge of a channel, its barriers counted from H₂ in the gas were on average 0.33 eV too low (21%), and its energies to free an H atom 0.48 eV too high (18%). Some of the measured barriers count from H₂ dissolved in the oxide, which could move that first error by 0.1 eV (6%) either way. Those are all in Si, SiGe, SiC or SiO₂, and no other material's, passivant's or step's energy was checked. r²SCAN's anharmonic X–H stretches were on average 2.6% from 12 measured ones, some of them on free surfaces. That failed our check, as it did no better between like cases than predicting no change. Against 10 measured levels of dangling bonds at Si and SiC under SiO₂, HSE06 was 0.58 eV off on average (28% of the gap). That failed our check, as it did no better between like cases than predicting no change. On Si its +1/0 levels were on average 0.31 eV too low (28%), and its 0/−1 levels 0.13 eV too high (12%). On SiC those of a C adatom over a second-layer C, which may not be the measured centre, were 2.01 eV too high (62%). Against 46 measured levels of main-group defects in bulk crystals, placed in the middle of such stacks' channels, HSE06 gave a value for 43, and was 0.13 eV off on average (7% of the gap). That missed our marks, but beat predicting no change between like cases. Against 24 measured levels of transition metals placed likewise, HSE06 was 0.18 eV off on average (13% of the gap). That passed our check. Against 9 measured levels in insulators, which are less surely assigned, HSE06 gave a value for 7, and was 0.54 eV off on average (8% of the insulator's calculated gap), mostly too low. That missed our marks, but beat predicting no change between like cases. Against 36 measured valence offsets at insulators, HSE06 was 0.73 eV off on average (36% of their size), mostly too low. That missed our marks, but beat predicting no change between like cases. HSE06's isotropic hyperfine couplings were a median of 22% from 9 measured ones. That missed our marks, but beat predicting no change between like cases. For SiO₂ on strained Si₀.₅Ge₀.₅(001), the HSE06 barrier for electrons from Si₀.₅Ge₀.₅ into amorphous SiO₂, as a mean over its interfaces, is 0.70 eV (23%) under one laboratory's measurement. On SiO₂ on strained Si₀.₅Ge₀.₅(001): The disorder of so small a cell leaves a built-in field of about 0.5 V/nm in the film, in HSE06, which shifts its levels with depth."], "members": [{"member": "F", "note": "The stack was built round an H atom at this site, so a larger passivant may have less room than one that was there as the insulator grew.", "HSE06": 5.35, "HISS": 5.46, "r²SCAN": 5.5}, {"member": "H", "HSE06": 3.32, "HISS": 3.39, "r²SCAN": 3.33}], "agreement": {"margin": 0.05, "all methods": {"on_each_member's_sign": {"agree": 2, "disagree": 0}, "on_each_pair's_order": {"agree": 1, "disagree": 0}}, "HISS against HSE06": {"on_each_member's_sign": {"agree": 2, "disagree": 0}, "on_each_pair's_order": {"agree": 1, "disagree": 0}, "mean_difference": 0.09, "mean_absolute_difference_as_percent_of_the_mean_size": 2.1, "mean_absolute_difference_in_changes_between_members_as_percent_of_their_mean_size": 2.0}, "r²SCAN against HSE06": {"on_each_member's_sign": {"agree": 2, "disagree": 0}, "on_each_pair's_order": {"agree": 1, "disagree": 0}, "mean_difference": 0.08, "mean_absolute_difference_as_percent_of_the_mean_size": 1.8, "mean_absolute_difference_in_changes_between_members_as_percent_of_their_mean_size": 6.9}}}, {"quantity": "the energy that passivation takes up, in eV, with atoms exchanged with their elements and the Fermi level at mid-gap in Si₀.₅Ge₀.₅", "methods_and_checks": ["Plane-wave PAW DFT, with waves that fade out about a cutoff of 510 eV and end at 561, the one k-point (¼, ¼, ¼) and 0.01 eV of Gaussian smearing. The meta-GGA r²SCAN and the screened hybrid HSE06 each relaxed all the atoms, at a fixed lattice. The learned potential PET-MAD proposed the forms. Each defect is in its lowest held charge, and a group such as OH is whole unless a note says otherwise. A layer's band edges are calculated apart, in the same functional on a k-mesh, and lined up by the potential at its inner atoms. They are the bulk material's, and lack a thin layer's confinement, though a monolayer's are those of the lone sheet. A crystal's have r²SCAN's shift from spin–orbit coupling, which nothing else has, and a glass's lie in the tails of its bands. Against 10 measured activation energies of H₂'s reaction with dangling bonds and of the H's loss, with zero-point terms, HSE06 was 0.35 eV off on average (16% of their size). That missed our marks, but beat predicting no change between like cases. The others' mean misses were: HISS 0.36 eV (17%), r²SCAN 0.39 eV (18%). At the Si and Ge of a channel, its barriers counted from H₂ in the gas were on average 0.33 eV too low (21%), and its energies to free an H atom 0.48 eV too high (18%). Some of the measured barriers count from H₂ dissolved in the oxide, which could move that first error by 0.1 eV (6%) either way. Those are all in Si, SiGe, SiC or SiO₂, and no other material's, passivant's or step's energy was checked. r²SCAN's anharmonic X–H stretches were on average 2.6% from 12 measured ones, some of them on free surfaces. That failed our check, as it did no better between like cases than predicting no change. Against 10 measured levels of dangling bonds at Si and SiC under SiO₂, HSE06 was 0.58 eV off on average (28% of the gap). That failed our check, as it did no better between like cases than predicting no change. On Si its +1/0 levels were on average 0.31 eV too low (28%), and its 0/−1 levels 0.13 eV too high (12%). On SiC those of a C adatom over a second-layer C, which may not be the measured centre, were 2.01 eV too high (62%). Against 46 measured levels of main-group defects in bulk crystals, placed in the middle of such stacks' channels, HSE06 gave a value for 43, and was 0.13 eV off on average (7% of the gap). That missed our marks, but beat predicting no change between like cases. Against 24 measured levels of transition metals placed likewise, HSE06 was 0.18 eV off on average (13% of the gap). That passed our check. Against 9 measured levels in insulators, which are less surely assigned, HSE06 gave a value for 7, and was 0.54 eV off on average (8% of the insulator's calculated gap), mostly too low. That missed our marks, but beat predicting no change between like cases. Against 36 measured valence offsets at insulators, HSE06 was 0.73 eV off on average (36% of their size), mostly too low. That missed our marks, but beat predicting no change between like cases. HSE06's isotropic hyperfine couplings were a median of 22% from 9 measured ones. That missed our marks, but beat predicting no change between like cases. For SiO₂ on strained Si₀.₅Ge₀.₅(001), the HSE06 barrier for electrons from Si₀.₅Ge₀.₅ into amorphous SiO₂, as a mean over its interfaces, is 0.70 eV (23%) under one laboratory's measurement. On SiO₂ on strained Si₀.₅Ge₀.₅(001): The disorder of so small a cell leaves a built-in field of about 0.5 V/nm in the film, in HSE06, which shifts its levels with depth."], "members": [{"member": "F", "note": "The stack was built round an H atom at this site, so a larger passivant may have less room than one that was there as the insulator grew.", "HSE06": -4.57, "HISS": -4.81, "r²SCAN": -4.65}, {"member": "H", "HSE06": -1.06, "HISS": -1.13, "r²SCAN": -0.99}], "agreement": {"margin": 0.05, "all methods": {"on_each_member's_sign": {"agree": 2, "disagree": 0}, "on_each_pair's_order": {"agree": 1, "disagree": 0}}, "HISS against HSE06": {"on_each_member's_sign": {"agree": 2, "disagree": 0}, "on_each_pair's_order": {"agree": 1, "disagree": 0}, "mean_difference": -0.155, "mean_absolute_difference_as_percent_of_the_mean_size": 5.5, "mean_absolute_difference_in_changes_between_members_as_percent_of_their_mean_size": 4.8}, "r²SCAN against HSE06": {"on_each_member's_sign": {"agree": 2, "disagree": 0}, "on_each_pair's_order": {"agree": 1, "disagree": 0}, "mean_difference": -0.005, "mean_absolute_difference_as_percent_of_the_mean_size": 2.7, "mean_absolute_difference_in_changes_between_members_as_percent_of_their_mean_size": 4.3}}}]}